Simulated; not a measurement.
{"step": "Co(iPr-dad)2* → Co(iPr-dad)* + iPr-dad*", "abbreviations": {"iPr-dad": "1,4-diisopropyl-1,4-diazabutadiene, C8H16N2"}, "face": "CoAl(110)", "about": "Part of a network of reactions for the thermal atomic layer deposition of CoAl on itself. The slab was cut from the crystal at rev-vdW-DF2's lattice (a = 2.839 Å), and is 6.2 Å thick, with its lowest 50% of atoms held and Al and Co outermost. It's the face that NiAl and RhAl have lowest in rev-vdW-DF2, and its surface energy is 5% above that of CoAl's own lowest, (210), at the middle of the film's range of chemical potentials. In rev-vdW-DF2's tests of this slab with Cl, CO and an adatom, a finer k-mesh than the energies' moved an energy of adsorption by up to 0.02 eV (0.8%), a wider cell (where the site was the same) by 0.006 eV (0.3%), and more held layers by 0.04 eV (1.9%), where the percentages are of those energies' mean size. The clean slab has no moment in rev-vdW-DF2, but r²SCAN+rVV10 has a magnetic state that is 41 meV an atom lower, which isn't used.", "method": "Plane-wave PAW DFT in our DFT code. rev-vdW-DF2 made the structures and vibrations, from starts that learned potentials proposed, and r²SCAN+rVV10, optB88-vdW and RPBE are single points on those structures. optB88-vdW is close kin to rev-vdW-DF2, so their agreement shows little, and RPBE has no dispersion, so it binds large fragments too weakly. A star marks what is adsorbed. Each fragment is alone in its cell on a clean face, where a film that grows is crowded and rough. Energies are electronic, with no zero-point energy unless they say so. The slab is Al56Co56, with its lowest 56 atoms held, in a cell of 1.60 nm² by 27.5 Å, with a dipole correction. Its k-mesh is 2×2 shifted for structures and 2×2 shifted for energies, which are extrapolated from a Gaussian smearing of 0.2 eV. Each energy had a search for lower electronic states. rev-vdW-DF2's also tested for a magnet, and the other methods have spin only where it found one. Wavenumbers are with the slab held still, so by the reduced mass the stretch of a bond to one of its atoms is too low, by up to about half where that atom is much the lighter. Reactants and products are each at their lowest found, and apart, from runs that aren't among those timed here. For a metal complex that any cycle doses, a whole silane, H2, O2, O3 and N2O, that is only among the forms in which it lands from the gas. Free molecules and solids were relaxed in rev-vdW-DF2 too, in cells and meshes of their own, and each method has one cutoff for them and the slab. Atoms count as bonded within 1.22 times the sum of their covalent radii plus 0.1 Å, and hollows of different stacking aren't told apart.", "search": "The learned potential PET-MAD began 32 scans, and refined the lowest. Another learned potential climbed from 32 copies of the lowest tops. DFT tried 2 of the lowest paths, and a lower one may exist. Moves between sites and conformers are taken to be faster than the step. One calculator jumped between all these structures, which is the likely cause of any warning on its trajectory's energy.", "known_errors": ["Against 15 barriers of small molecules on Ru, Rh, Ir and NiAl, derived from measurements (three are those of functionals that match molecular beams, one of them RPBE), the mean absolute error was 0.41 eV (46% of the mean size) in rev-vdW-DF2, 0.50 (55%) in r²SCAN+rVV10, 0.35 (39%) in optB88-vdW and 0.16 (18%) in RPBE. On average rev-vdW-DF2 put the 7 from the gas 0.56 eV (77%) too low, the 5 splittings on the surface 0.29 eV (31%) too low and the 3 recombinations 0.28 eV (22%) too high. In rev-vdW-DF2, 29 differences between them of over 0.2 eV (0.87 on average) were 58% off, and 86% had the right sign. So rev-vdW-DF2 missed our pass mark (0.2 eV and 25%, with differences under 50% off and 85% right in sign). RPBE met it. Trends between faces are barely tested. No measured case had a halogen, a precursor or a large ligand, or was on Mo or a silicide.", "In all 26 whole reactions that were checked against tabulated enthalpies (of metal halides, carbonyls and RuO₄), all four methods put the way from the gaseous precursor to the film too far uphill, by a mean 1.6 to 1.9 eV a molecule (47% to 57% of the mean size). Their spread doesn't show this error, and how it's shared among the steps is unknown.", "A random 162 steps were searched again on PET-MAD alone, about three times as hard and from another seed. In rev-vdW-DF2 its top was over 0.1 eV lower (about 14% of a typical barrier) in 24, and that much higher in 11. Only 10 of the lower ones were converged saddles that lead to the products, and those were at most 0.5 eV lower.", "As a test of the program alone, VASP made r²SCAN+rVV10 single points on the same structures for 1099 steps of smaller fragments without spin. Its barriers differed from our DFT code's by a mean 0.004 eV (0.6% of their mean size), and by at most 0.03."], "outcome": "The top is a saddle that was converged on DFT's forces, with a negative curvature along its mode. DFT relaxations from its two sides gave the structures before and after it. Those could stop at 0.05 eV/Å, so either may be a shelf and no true minimum. It's the highest point of a path of several stages, not all of which DFT followed.", "top_above_the_reactants_eV": {"rev-vdW-DF2": 0.95, "optB88-vdW": 0.84, "RPBE": -0.15}, "top_above_the_free_molecule_eV": {"rev-vdW-DF2": -1.39, "optB88-vdW": -1.47, "RPBE": 1.27, "range": "2.74 eV, 199% of their mean size (0.08 eV without RPBE)", "signs": "differ, but only by RPBE's"}, "reaction_energy_eV": {"rev-vdW-DF2": -2.15, "r²SCAN+rVV10": -2.1, "optB88-vdW": -1.92, "RPBE": -2.43, "range": "0.51 eV, 24% of their mean size (0.23 eV without RPBE)", "signs": "agree"}, "rates": {"about": "By transition-state theory, at kT/h over the highest in free energy of the top and the two sides, with no tunnelling, diffusion or count of equivalent paths. Where two fragments meet, a constant is per site, and is to be multiplied by both coverages. The adsorbate's atoms vibrate harmonically on a rigid slab, with imaginary modes and those under 50 cm⁻¹ raised to that, which understates the entropy of what is loosely bound.", "°C": [200, 300, 400], "forward": {"rev-vdW-DF2_zero_point_change_to_the_top_eV": -0.12, "rev-vdW-DF2_prefactor_over_the_top_at_300_°C_per_s": "1.6e+14", "log10_rate_constant_per_s": {"rev-vdW-DF2": [5.3, 6.9, 8.1], "r²SCAN+rVV10": [0.7, 3.2, 4.9], "optB88-vdW": [6.4, 7.8, 8.9], "RPBE": [13.0, 13.1, 13.1], "range": [12.3, 9.9, 8.2], "range_without_RPBE": [5.7, 4.6, 4.0]}}, "backward": {"rev-vdW-DF2_zero_point_change_to_the_top_eV": 0.03, "rev-vdW-DF2_prefactor_over_the_top_at_300_°C_per_s": "5.1e+13", "log10_rate_constant_per_s": {"rev-vdW-DF2": [-19.6, -13.7, -9.6], "r²SCAN+rVV10": [-23.7, -17.1, -12.5], "optB88-vdW": [-16.1, -10.8, -7.1], "RPBE": [-15.0, -10.1, -6.7], "range": [8.7, 7.0, 5.8], "range_without_RPBE": [7.6, 6.3, 5.4]}}, "from_the_gas": {"about": "Of an ideal gas that is trapped at every collision, and then either leaves or takes this step, on 15 sites a nm².", "collisions_per_site_and_s_at_10_Pa": [4400.0, 4000.0, 3700.0], "log10_chance_per_collision": {"rev-vdW-DF2": [0.0, 0.0, 0.0], "optB88-vdW": [0.0, 0.0, 0.0], "RPBE": [-25.4, -22.7, -20.7], "range": [25.4, 22.7, 20.7], "range_without_RPBE": [0.0, 0.0, 0.0]}}}, "in_rev-vdW-DF2": {"apart": {"Co(iPr-dad)2*": "Co to 1 Al and 1 Co; N to 1 Co; C to 1 Al and 1 Co; N to 1 Al; C to 1 Co", "Co(iPr-dad)*": "Co to 2 Al and 1 Co; N to 1 Co; C to 1 Co (×2)", "iPr-dad*": "N to 1 Al and 1 Co (×2); C to 1 Co (×2)"}, "along_the_path": {"before": {"eV_against_the_top_on_the_structures_mesh": -0.37, "parting_Co1–N43_Å": 1.96, "bonded": "Co to 2 Al and 1 Co; N to 1 Al and 1 Co; C to 1 Co; N to 1 Al; H to 1 Co"}, "top": {"eV_against_the_top_on_the_structures_mesh": 0.0, "parting_Co1–N43_Å": 2.71, "bonded": "Co to 2 Al and 1 Co; N to 1 Al and 1 Co; C to 1 Co (×2); N to 1 Al; H to 1 Co"}, "after": {"eV_against_the_top_on_the_structures_mesh": -0.64, "parting_Co1–N43_Å": 4.17, "bonded": "Co to 2 Al and 2 Co; N to 1 Al and 1 Co; C to 1 Al and 1 Co; C to 1 Co; N to 1 Al; H to 1 Co"}}, "at_the_top": {"bonds_to_the_slab_Å": {"Co1–Co(s)": [2.3], "Co1–Al(s)": [2.4, 2.72], "N38–Al(s)": [1.97], "N38–Co(s)": [2.0], "C39–Co(s)": [2.05], "C41–Co(s)": [2.35], "N43–Al(s)": [2.05], "H45–Co(s)": [1.77]}, "own_bonds_Å": {"C2–C6": 1.52, "C6–C8": 1.52, "Co1–N12": 1.94, "C6–N12": 1.5, "N12–C13": 1.32, "C13–C15": 1.44, "C15–N17": 1.29, "N17–C18": 1.47, "C18–C20": 1.53, "C18–C24": 1.53, "C28–C32": 1.53, "C32–C34": 1.52, "C32–N38": 1.5, "N38–C39": 1.44, "C39–C41": 1.44, "C41–N43": 1.36, "N43–C44": 1.46, "C44–H45": 1.18, "C44–C46": 1.52, "C44–C50": 1.53}, "bader_charge_e": -1.47, "bader_charges_e": {"Co1": 0.14, "C2": 0.01, "C6": 0.29, "C8": 0.01, "N12": -1.08, "C13": 0.54, "C15": 0.64, "N17": -1.05, "C18": 0.35, "C20": 0.02, "C24": 0.03, "C28": 0.01, "C32": 0.31, "C34": -0.01, "N38": -1.26, "C39": 0.18, "C41": 0.36, "N43": -1.25, "C44": 0.34, "C46": 0.01, "C50": 0.01}, "work_function_eV": {"clean": 5.01, "with_it": 3.62}, "d_band_centre_of_the_bonded_atoms_when_clean_eV": -0.72, "moment_of_the_cell_μB": 3.1, "largest_move_of_a_slab_atom_Å": 0.22, "wavenumbers_cm-1": "64i 49 51 56 65 70 86 89 98 105 106 112 125 129 140 154 159 163 176 192 199 209 220 223 225 234 242 248 251 255 268 271 293 301 306 314 323 346 371 394 400 406 434 438 464 473 474 526 532 573 614 666 714 789 790 810 828 838 843 862 887 898 901 902 903 907 922 923 928 929 937 947 966 968 1020 1033 1061 1091 1094 1103 1108 1118 1140 1143 1146 1152 1154 1158 1200 1235 1253 1259 1289 1293 1296 1315 1330 1336 1341 1341 1344 1351 1356 1360 1361 1366 1371 1390 1403 1412 1420 1421 1422 1425 1429 1431 1433 1436 1438 1441 1444 1447 1453 1454 1459 1480 1600 2083 2663 2763 2849 2888 2898 2903 2925 2927 2927 2934 2938 2943 2949 2970 2970 2987 2991 2992 2994 2995 2996 2999 3003 3005 3011 3015 3018 3021 3022 3034 3042", "structure_Å": "Co1 0.00 0.00 1.88; C2 -0.33 -3.44 3.51; H3 0.70 -3.29 3.14; H4 -0.70 -4.39 3.10; H5 -0.30 -3.52 4.61; C6 -1.24 -2.30 3.05; H7 -1.24 -2.31 1.93; C8 -2.69 -2.46 3.49; H9 -3.12 -3.34 2.98; H10 -2.78 -2.61 4.58; H11 -3.28 -1.58 3.20; N12 -0.67 -0.96 3.42; C13 -0.68 -0.75 4.72; H14 -1.08 -1.56 5.36; C15 -0.26 0.40 5.47; H16 -0.45 0.29 6.56; N17 0.26 1.46 4.96; C18 0.62 2.56 5.86; H19 0.95 3.39 5.20; C20 -0.56 3.07 6.70; H21 -0.87 2.33 7.44; H22 -1.42 3.30 6.06; H23 -0.27 3.99 7.23; C24 1.81 2.18 6.76; H25 1.52 1.39 7.47; H26 2.14 3.05 7.34; H27 2.66 1.81 6.17; C28 -1.90 5.11 3.64; H29 -0.97 4.95 4.21; H30 -2.74 5.13 4.35; H31 -1.84 6.09 3.14; C32 -2.13 3.99 2.61; H33 -3.11 4.22 2.13; C34 -2.23 2.62 3.24; H35 -2.94 2.62 4.09; H36 -2.58 1.88 2.50; H37 -1.24 2.28 3.61; N38 -1.15 4.04 1.49; C39 0.20 4.42 1.79; H40 0.28 5.40 2.29; C41 1.33 3.60 2.14; H42 2.11 4.19 2.64; N43 1.49 2.25 2.11; C44 2.79 1.72 2.52; H45 3.41 1.52 1.54; C46 2.69 0.36 3.19; H47 2.28 0.45 4.20; H48 2.05 -0.33 2.61; H49 3.69 -0.11 3.24; C50 3.70 2.65 3.31; H51 3.21 2.98 4.24; H52 4.61 2.09 3.58; H53 4.03 3.53 2.74; Al(s) 1.02 1.84 0.16; Al(s) -1.40 0.37 -0.03; Co(s) 0.95 -0.56 -0.14; Al(s) -1.39 5.33 0.01; Co(s) -1.24 2.82 -0.09; Co(s) 1.08 4.38 -0.07; Co(s) 3.40 1.14 -0.20"}}, "notes": ["Co(iPr-dad)2* is taken as it lands from the gas, with no full bond from its Co to the slab. A form with one may be much lower, and may be the one in which it lands on another face.", "In RPBE the reactant lies above the free molecule at this structure, so that method's rates here mean little.", "In RPBE the top lies below the reactants or the products, so the barrier is only the rise to the higher of those."], "doubts": ["Some of these results are doubtful; see the notes after them."], "notes_on_the_results": {"doubts": ["Co(iPr-dad)* has a moment, but r²SCAN+rVV10 would make the whole slab a magnet. So that method ran without spin, and its energy includes rev-vdW-DF2's change with spin, of -0.13 eV.", "The top has a moment, but r²SCAN+rVV10 would make the whole slab a magnet. So that method ran without spin, and its energy includes rev-vdW-DF2's change with spin, of -0.43 eV."]}, "run_times": ["a search for a fragment's poses with the learned potential PET-MAD (165 atoms): 2,307 s on 16 vCPUs (AMD EPYC).", "a search for a step's saddles with the learned potential PET-MAD (165 atoms): 4,194 s on 16 vCPUs (AMD EPYC).", "rev-vdW-DF2 search for a saddle and its ends in our DFT code, with the learned potential PET-MAD choosing the steps, 2 runs (165 atoms): 1,969 to 25,300 s each on 16 vCPUs (AMD EPYC, Intel Xeon).", "rev-vdW-DF2 relaxation of a slab in our DFT code (112 atoms): 90 s on 16 vCPUs (AMD EPYC).", "rev-vdW-DF2 single point on a slab in our DFT code, with a search for lower electronic states, 4 runs (112 to 165 atoms): 52 to 1,877 s each on 16 vCPUs (AMD EPYC).", "r²SCAN+rVV10 single point on a slab in our DFT code, with a search for lower electronic states, 2 runs (112 to 165 atoms): 224 to 388 s each on 16 vCPUs (AMD EPYC, Intel Xeon).", "optB88-vdW single point on a slab in our DFT code, with a search for lower electronic states, 2 runs (112 to 165 atoms): 51 to 3,778 s each on 16 vCPUs (AMD EPYC, Intel Xeon).", "RPBE single point on a slab in our DFT code, with a search for lower electronic states, 2 runs (112 to 165 atoms): 48 to 989 s each on 16 vCPUs (AMD EPYC).", "searches for saddles and their ends with a learned potential, and not DFT (165 atoms): 21 s on one shared H100.", "rev-vdW-DF2 force constants of an adsorbate by finite differences in our DFT code, 9 runs (165 atoms): 1,717 to 8,300 s each on 16 vCPUs (AMD EPYC, Intel Xeon)."]}